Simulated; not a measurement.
{"material": "amorphous Al₀.₈Y₀.₂O₁.₅ on Ge", "family": "amorphous insulators on silicon, germanium and other cubic channels", "design": {"channel": "Ge", "host": "Al", "guest": "Y", "share": 0.2, "nitrogen": 0}, "what": "one periodic stack of amorphous Al₀.₈Y₀.₂O₁.₅ and Ge(001), with two interfaces", "formula": "Al48Y12Ge88O106", "method": "A stack is periodic, with two abrupt interfaces on Ge(001), and has no native oxide, interlayer, hydrogen or fixed charge. The insulator has just enough extra anions to take the electrons of the faces' cut bonds. The insulator was melted and quenched between the faces by the learned potential PET-MAD, with every mass set to 25 u, under restraints that keep the channel whole, its back bonds free of anions, the anions apart and the film unpolarised. Then r²SCAN relaxed it for up to about eight steps at one k-point, with the channel's inner planes held, and lined up the two sides by the potentials at their atoms. The insulator's edges are medians over 6 cells of the glass alone, which PET-MAD quenched and r²SCAN relaxed. They are from PBE0 with 1/ε∞ of exact exchange, in one snapshot of PET-MAD's zero-point and 300 K vibrations. The channel's edges are HSE06's at r²SCAN's lattice, with the valence edge raised as spin–orbit coupling raises r²SCAN's. The code is our DFT code, but for the channel's lattice and spin–orbit shift and the glass's ε∞, which are VASP's.", "check_against_measurements": {"summary": "This method failed its check, against internal photoemission from one group on 12 channels and photoemission from seven groups on silicon. Between channels, a change in the insulator's conduction edge over the channel's valence edge was 0.68 eV off (root mean square), where 0.5 was allowed and predicting no change gives 0.70. A change of insulator was 0.69 eV off for electrons, against 0.64, and 0.87 for holes, against 0.92. Without silica, both were about twice as far off as predicting no change. Against internal photoemission, the conduction edges of insulators other than silica lay 0.5 eV too low on silicon, on average, and 0.5 eV too high on germanium. Barriers for holes were 0.7 eV too high on average, and Al₂O₃'s and HfO₂'s on silicon 0.9 to 2.3 eV too high. Nine of the alloy channels weren't compared, SiGe among them. The channel's gap, which the barrier for electrons subtracts, is unchecked, as are the density, the permittivity and the bonds.", "properties": {}}, "caveats": ["The potential feels no long-range field, and it sets where the ions near the interface end up, and so the interface's dipole. Melting eight pairs again in r²SCAN moved their mean barriers by up to 0.7 eV, and the standard errors leave that out.", "A stack has a gap if r²SCAN gives it over 0.3 eV at its one k-point. The others are averaged in, and the mean is unsound if they are the majority.", "By our own rule, a cell is partly crystallised if its cations' strongest Bragg peak is over half a perfect crystal's. Glassy ones have 0.15 to 0.4 of it, and some lie between.", "The hybrid's gaps of these glasses can miss those of real films by about 2 eV either way. Silica's is 9.9 eV against a measured 8.9 (Afanas'ev and Stesmans, 2000)."], "against_photoemission": "This very pair wasn't compared. In the check's Al₂O₃ on Ge, the insulator's conduction edge over the channel's valence edge is 0.58 eV above one group's measured value, and the barrier for holes is 0.48 eV above what follows from that group's gap of the insulator. This design may miss by another amount.", "this_stack": {"electron_barrier_ev": 2.673, "hole_barrier_ev": 3.602, "r2scan_gap_at_one_k_point_ev": 0.857}, "mean_of_all_stacks": {"electron_barrier_ev": 3.203, "hole_barrier_ev": 3.071, "percent_with_a_gap": 60.0}, "partly_crystallised": false, "strongest_bragg_peak_of_the_cations": 0.192, "mean_atom_of_the_channel_faces": {"bonds_to_insulator_anions": 2.125, "bonds_to_insulator_cations": 0.125, "bonds_along_the_face": 0.0, "share_with_under_four_bonds": 0.0}, "largest_force_left_ev_angstrom": 0.094, "quench_ps": 14.1, "structure_from_learned_potential": {"lattice_angstrom": [[11.361, 0.0, 0.0], [0.0, 11.361, 0.0], [0.0, 0.0, 33.377]], "sites_fractional": [["Ge", 0.9933, 0.9776, 0.4371], ["Ge", 0.28, 0.2723, 0.4208], ["Ge", 0.0269, 0.5263, 0.4254], ["Ge", 0.2486, 0.725, 0.4257], ["Ge", 0.522, 0.0268, 0.4204], ["Ge", 0.7465, 0.2239, 0.4292], ["Ge", 0.4873, 0.4887, 0.4238], ["Ge", 0.7838, 0.7641, 0.4235], ["Ge", 0.1281, 0.3782, 0.3836], ["Ge", 0.3865, 0.136, 0.3785], ["Ge", 0.1342, 0.8783, 0.389], ["Ge", 0.3816, 0.6247, 0.3799], ["Ge", 0.6389, 0.3767, 0.387], ["Ge", 0.8883, 0.1146, 0.3872], ["Ge", 0.6378, 0.8781, 0.3839], ["Ge", 0.8919, 0.6316, 0.3806], ["Ge", 0.0013, 0.2505, 0.3429], ["Ge", 0.2532, 0.0025, 0.3426], ["Ge", 0.0113, 0.7607, 0.3406], ["Ge", 0.2505, 0.5007, 0.3398], ["Ge", 0.5123, 0.261, 0.3396], ["Ge", 0.7567, 0.003, 0.3411], ["Ge", 0.5067, 0.7563, 0.3413], ["Ge", 0.7574, 0.5041, 0.3423], ["Ge", 0.125, 0.125, 0.2978], ["Ge", 0.375, 0.375, 0.2978], ["Ge", 0.125, 0.625, 0.2978], ["Ge", 0.375, 0.875, 0.2978], ["Ge", 0.625, 0.125, 0.2978], ["Ge", 0.875, 0.375, 0.2978], ["Ge", 0.625, 0.625, 0.2978], ["Ge", 0.875, 0.875, 0.2978], ["Ge", 0.0, 0.0, 0.2553], ["Ge", 0.25, 0.25, 0.2553], ["Ge", 0.0, 0.5, 0.2553], ["Ge", 0.25, 0.75, 0.2553], ["Ge", 0.5, 0.0, 0.2553], ["Ge", 0.75, 0.25, 0.2553], ["Ge", 0.5, 0.5, 0.2553], ["Ge", 0.75, 0.75, 0.2553], ["Ge", 0.125, 0.375, 0.2127], ["Ge", 0.375, 0.125, 0.2127], ["Ge", 0.125, 0.875, 0.2127], ["Ge", 0.375, 0.625, 0.2127], ["Ge", 0.625, 0.375, 0.2127], ["Ge", 0.875, 0.125, 0.2127], ["Ge", 0.625, 0.875, 0.2127], ["Ge", 0.875, 0.625, 0.2127], ["Ge", 0.0, 0.25, 0.1702], ["Ge", 0.25, 0.0, 0.1702], ["Ge", 0.0, 0.75, 0.1702], ["Ge", 0.25, 0.5, 0.1702], ["Ge", 0.5, 0.25, 0.1702], ["Ge", 0.75, 0.0, 0.1702], ["Ge", 0.5, 0.75, 0.1702], ["Ge", 0.75, 0.5, 0.1702], ["Ge", 0.125, 0.125, 0.1276], ["Ge", 0.375, 0.375, 0.1276], ["Ge", 0.125, 0.625, 0.1276], ["Ge", 0.375, 0.875, 0.1276], ["Ge", 0.625, 0.125, 0.1276], ["Ge", 0.875, 0.375, 0.1276], ["Ge", 0.625, 0.625, 0.1276], ["Ge", 0.875, 0.875, 0.1276], ["Ge", 0.0025, 0.9992, 0.0864], ["Ge", 0.2562, 0.2472, 0.0869], ["Ge", 0.0012, 0.501, 0.083], ["Ge", 0.248, 0.753, 0.0807], ["Ge", 0.5057, 0.9957, 0.0836], ["Ge", 0.7459, 0.2574, 0.0832], ["Ge", 0.491, 0.5106, 0.0854], ["Ge", 0.7544, 0.7466, 0.0839], ["Ge", 0.1398, 0.376, 0.0445], ["Ge", 0.3826, 0.1292, 0.0441], ["Ge", 0.1318, 0.8945, 0.0403], ["Ge", 0.3824, 0.6334, 0.0349], ["Ge", 0.6289, 0.4076, 0.0437], ["Ge", 0.8846, 0.1296, 0.045], ["Ge", 0.6376, 0.8755, 0.0401], ["Ge", 0.8823, 0.6294, 0.0388], ["Ge", 0.039, 0.2287, 0.0043], ["Ge", 0.2515, 0.0323, 0.9956], ["Ge", 0.9889, 0.783, 0.9987], ["Ge", 0.2696, 0.4776, 0.994], ["Ge", 0.4895, 0.2841, 0.007], ["Ge", 0.7851, 0.9919, 0.0008], ["Ge", 0.5421, 0.7336, 0.9933], ["Ge", 0.7524, 0.5173, 0.9911], ["O", 0.7896, 0.466, 0.7748], ["O", 0.6753, 0.1023, 0.6985], ["O", 0.868, 0.5246, 0.8506], ["O", 0.075, 0.8906, 0.7263], ["O", 0.951, 0.484, 0.4683], ["O", 0.4547, 0.603, 0.8713], ["O", 0.8769, 0.6945, 0.6978], ["O", 0.3024, 0.9182, 0.6915], ["O", 0.019, 0.3186, 0.9598], ["O", 0.6578, 0.2401, 0.5448], ["O", 0.5119, 0.5404, 0.4724], ["Al", 0.3689, 0.2417, 0.93], ["Al", 0.9404, 0.4582, 0.7667], ["O", 0.9781, 0.4709, 0.7151], ["O", 0.3585, 0.6128, 0.5369], ["Al", 0.7151, 0.2335, 0.9565], ["Al", 0.5135, 0.1097, 0.8704], ["Al", 0.2367, 0.4467, 0.6264], ["Al", 0.7296, 0.778, 0.8132], ["Al", 0.0617, 0.6628, 0.625], ["Y", 0.6397, 0.4027, 0.7368], ["O", 0.8582, 0.7692, 0.5265], ["Al", 0.9306, 0.9112, 0.6028], ["O", 0.4987, 0.982, 0.899], ["O", 0.1192, 0.7669, 0.5199], ["Y", 0.1673, 0.9613, 0.5473], ["O", 0.9352, 0.5601, 0.6292], ["Al", 0.4137, 0.9495, 0.9409], ["O", 0.1436, 0.6185, 0.4442], ["Al", 0.7343, 0.5112, 0.8236], ["Al", 0.8868, 0.5452, 0.6813], ["O", 0.5277, 0.9818, 0.7529], ["O", 0.6765, 0.3834, 0.8482], ["Al", 0.5595, 0.637, 0.7683], ["O", 0.7526, 0.0583, 0.7823], ["O", 0.4656, 0.7518, 0.7739], ["Al", 0.8902, 0.3851, 0.9344], ["O", 0.5698, 0.5906, 0.6361], ["Al", 0.397, 0.0096, 0.725], ["O", 0.8362, 0.5321, 0.9428], ["O", 0.217, 0.4628, 0.6779], ["Al", 0.231, 0.2944, 0.8441], ["O", 0.2383, 0.7031, 0.7351], ["O", 0.545, 0.5715, 0.7211], ["O", 0.4571, 0.0743, 0.8222], ["O", 0.0344, 0.5474, 0.7965], ["O", 0.0702, 0.3135, 0.5164], ["O", 0.4579, 0.8402, 0.6276], ["O", 0.6405, 0.7983, 0.5261], ["O", 0.3803, 0.3817, 0.4388], ["Al", 0.7339, 0.6767, 0.5119], ["O", 0.7262, 0.6725, 0.4603], ["O", 0.9061, 0.9206, 0.6538], ["Y", 0.4901, 0.427, 0.8508], ["O", 0.451, 0.0696, 0.6752], ["Y", 0.7027, 0.9467, 0.6533], ["O", 0.5789, 0.3275, 0.6701], ["Al", 0.4296, 0.1909, 0.7873], ["Y", 0.785, 0.9996, 0.8517], ["O", 0.6978, 0.6582, 0.8448], ["O", 0.0083, 0.7753, 0.5914], ["O", 0.7934, 0.3522, 0.9821], ["O", 0.3729, 0.6531, 0.675], ["O", 0.8809, 0.1914, 0.8439], ["Al", 0.2179, 0.2693, 0.5121], ["O", 0.5625, 0.2445, 0.9624], ["O", 0.2126, 0.3031, 0.6095], ["O", 0.8587, 0.8595, 0.8087], ["O", 0.1892, 0.5914, 0.6096], ["O", 0.508, 0.8181, 0.9498], ["O", 0.6213, 0.1054, 0.6205], ["Al", 0.5298, 0.67, 0.6792], ["O", 0.2236, 0.1456, 0.5445], ["Al", 0.6911, 0.3964, 0.552], ["Al", 0.9933, 0.1971, 0.8085], ["O", 0.0299, 0.7186, 0.9526], ["Y", 0.4755, 0.8842, 0.5118], ["Al", 0.2845, 0.569, 0.7093], ["O", 0.2557, 0.4795, 0.7535], ["O", 0.7888, 0.2851, 0.9133], ["O", 0.3668, 0.3062, 0.817], ["O", 0.0054, 0.4025, 0.8942], ["O", 0.4075, 0.8283, 0.8441], ["O", 0.4396, 0.9626, 0.4571], ["Al", 0.6443, 0.4558, 0.6459], ["Y", 0.8632, 0.6735, 0.8967], ["O", 0.6629, 0.1378, 0.8653], ["O", 0.2649, 0.7219, 0.9059], ["O", 0.3631, 0.3505, 0.9733], ["O", 0.0898, 0.7517, 0.6675], ["Al", 0.3134, 0.7632, 0.7775], ["O", 0.9832, 0.5594, 0.5498], ["O", 0.5672, 0.2305, 0.763], ["O", 0.0492, 0.6322, 0.8812], ["Al", 0.9936, 0.7131, 0.5418], ["O", 0.9971, 0.3174, 0.7753], ["Y", 0.94, 0.1545, 0.525], ["Al", 0.266, 0.7229, 0.5179], ["Al", 0.0219, 0.5051, 0.8519], ["O", 0.7948, 0.2286, 0.48], ["O", 0.7316, 0.4245, 0.604], ["O", 0.3289, 0.3737, 0.527], ["Al", 0.1259, 0.3725, 0.9243], ["O", 0.3396, 0.138, 0.749], ["Al", 0.7613, 0.8906, 0.54], ["Al", 0.19, 0.5354, 0.7969], ["O", 0.6226, 0.886, 0.8256], ["O", 0.2608, 0.6639, 0.8148], ["O", 0.8804, 0.8702, 0.4465], ["O", 0.1772, 0.4419, 0.8403], ["O", 0.2754, 0.025, 0.6102], ["Al", 0.3738, 0.9586, 0.6447], ["O", 0.2387, 0.2911, 0.9009], ["O", 0.7859, 0.0283, 0.5181], ["O", 0.7777, 0.9053, 0.5917], ["Al", 0.474, 0.9171, 0.8031], ["Y", 0.3932, 0.6617, 0.6057], ["Al", 0.5653, 0.1452, 0.574], ["Al", 0.5713, 0.1721, 0.6663], ["O", 0.6375, 0.7842, 0.6875], ["Al", 0.1911, 0.8149, 0.7023], ["Al", 0.336, 0.7, 0.8613], ["O", 0.8764, 0.8799, 0.9796], ["Al", 0.8597, 0.5028, 0.5821], ["O", 0.3826, 0.464, 0.6102], ["O", 0.5345, 0.4326, 0.5477], ["O", 0.0366, 0.0305, 0.4851], ["O", 0.462, 0.2487, 0.8885], ["O", 0.7496, 0.0849, 0.9609], ["O", 0.701, 0.7089, 0.7665], ["O", 0.3219, 0.8414, 0.5477], ["O", 0.6248, 0.1252, 0.4502], ["Al", 0.1412, 0.6564, 0.9226], ["Y", 0.131, 0.338, 0.7215], ["O", 0.2961, 0.9023, 0.971], ["Al", 0.9624, 0.8359, 0.6939], ["O", 0.9847, 0.057, 0.7851], ["O", 0.185, 0.5064, 0.9467], ["Y", 0.1591, 0.049, 0.7586], ["O", 0.5753, 0.5073, 0.7958], ["O", 0.4302, 0.216, 0.5865], ["Al", 0.4292, 0.4943, 0.5128], ["Al", 0.2752, 0.1717, 0.5943], ["O", 0.1213, 0.1636, 0.7123], ["Al", 0.9739, 0.4331, 0.5163], ["O", 0.6417, 0.6262, 0.972], ["O", 0.3589, 0.1004, 0.9509], ["O", 0.3233, 0.7568, 0.4708], ["O", 0.1453, 0.1877, 0.8213], ["Y", 0.5694, 0.7884, 0.8839], ["Al", 0.756, 0.2605, 0.8632], ["Al", 0.6752, 0.1307, 0.5043], ["O", 0.8337, 0.8928, 0.7251], ["O", 0.3148, 0.9175, 0.7721], ["O", 0.2362, 0.2087, 0.465], ["O", 0.7478, 0.4817, 0.685], ["Al", 0.6392, 0.0921, 0.7503], ["O", 0.1365, 0.1299, 0.9792], ["O", 0.7646, 0.8401, 0.8891], ["Al", 0.8703, 0.9664, 0.7698], ["O", 0.9977, 0.0175, 0.5722], ["Al", 0.4137, 0.3647, 0.5732], ["Al", 0.7533, 0.7597, 0.7209], ["O", 0.8631, 0.3677, 0.5475], ["O", 0.7446, 0.5523, 0.5425], ["O", 0.5567, 0.0489, 0.5326]]}, "structure_after_r2scan": {"lattice_angstrom": [[11.361, 0.0, 0.0], [0.0, 11.361, 0.0], [0.0, 0.0, 33.377]], "sites_fractional": [["Ge", 0.974, 0.9626, 0.436], ["Ge", 0.2798, 0.2781, 0.4242], ["Ge", 0.0154, 0.5164, 0.4245], ["Ge", 0.2309, 0.7203, 0.4245], ["Ge", 0.5063, 0.0087, 0.4169], ["Ge", 0.727, 0.2068, 0.4286], ["Ge", 0.494, 0.4962, 0.4284], ["Ge", 0.7686, 0.7521, 0.4198], ["Ge", 0.1274, 0.3759, 0.3843], ["Ge", 0.3802, 0.1379, 0.3798], ["Ge", 0.1235, 0.8754, 0.3887], ["Ge", 0.379, 0.6239, 0.3829], ["Ge", 0.6325, 0.3724, 0.3891], ["Ge", 0.8784, 0.1087, 0.3876], ["Ge", 0.632, 0.8735, 0.3808], ["Ge", 0.8862, 0.6253, 0.3793], ["Ge", 0.999, 0.2463, 0.3431], ["Ge", 0.248, 0.0017, 0.3426], ["Ge", 0.0068, 0.7564, 0.3397], ["Ge", 0.2503, 0.4993, 0.3403], ["Ge", 0.5084, 0.2584, 0.3398], ["Ge", 0.7533, 0.0001, 0.3395], ["Ge", 0.5013, 0.7511, 0.3402], ["Ge", 0.7521, 0.4982, 0.3418], ["Ge", 0.125, 0.125, 0.2978], ["Ge", 0.375, 0.375, 0.2978], ["Ge", 0.125, 0.625, 0.2978], ["Ge", 0.375, 0.875, 0.2978], ["Ge", 0.625, 0.125, 0.2978], ["Ge", 0.875, 0.375, 0.2978], ["Ge", 0.625, 0.625, 0.2978], ["Ge", 0.875, 0.875, 0.2978], ["Ge", 0.0, 0.0, 0.2553], ["Ge", 0.25, 0.25, 0.2553], ["Ge", 0.0, 0.5, 0.2553], ["Ge", 0.25, 0.75, 0.2553], ["Ge", 0.5, 0.0, 0.2553], ["Ge", 0.75, 0.25, 0.2553], ["Ge", 0.5, 0.5, 0.2553], ["Ge", 0.75, 0.75, 0.2553], ["Ge", 0.125, 0.375, 0.2127], ["Ge", 0.375, 0.125, 0.2127], ["Ge", 0.125, 0.875, 0.2127], ["Ge", 0.375, 0.625, 0.2127], ["Ge", 0.625, 0.375, 0.2127], ["Ge", 0.875, 0.125, 0.2127], ["Ge", 0.625, 0.875, 0.2127], ["Ge", 0.875, 0.625, 0.2127], ["Ge", 0.0, 0.25, 0.1702], ["Ge", 0.25, 0.0, 0.1702], ["Ge", 0.0, 0.75, 0.1702], ["Ge", 0.25, 0.5, 0.1702], ["Ge", 0.5, 0.25, 0.1702], ["Ge", 0.75, 0.0, 0.1702], ["Ge", 0.5, 0.75, 0.1702], ["Ge", 0.75, 0.5, 0.1702], ["Ge", 0.125, 0.125, 0.1276], ["Ge", 0.375, 0.375, 0.1276], ["Ge", 0.125, 0.625, 0.1276], ["Ge", 0.375, 0.875, 0.1276], ["Ge", 0.625, 0.125, 0.1276], ["Ge", 0.875, 0.375, 0.1276], ["Ge", 0.625, 0.625, 0.1276], ["Ge", 0.875, 0.875, 0.1276], ["Ge", 0.9982, 0.0007, 0.0869], ["Ge", 0.253, 0.2485, 0.0867], ["Ge", 0.9974, 0.5023, 0.0835], ["Ge", 0.2446, 0.7521, 0.0813], ["Ge", 0.502, 0.9968, 0.084], ["Ge", 0.7416, 0.2581, 0.0835], ["Ge", 0.4877, 0.5105, 0.0847], ["Ge", 0.7514, 0.745, 0.0841], ["Ge", 0.1261, 0.3696, 0.0444], ["Ge", 0.3701, 0.1207, 0.0435], ["Ge", 0.1191, 0.8852, 0.0416], ["Ge", 0.3691, 0.6264, 0.0333], ["Ge", 0.615, 0.3967, 0.0422], ["Ge", 0.8714, 0.1241, 0.0454], ["Ge", 0.6267, 0.8685, 0.0408], ["Ge", 0.8701, 0.6202, 0.0382], ["Ge", 0.0235, 0.2211, 0.0055], ["Ge", 0.2341, 0.0201, 0.9975], ["Ge", 0.9765, 0.7737, 0.0001], ["Ge", 0.2494, 0.4652, 0.9921], ["Ge", 0.4707, 0.2752, 0.0053], ["Ge", 0.7726, 0.982, 0.0023], ["Ge", 0.5287, 0.7273, 0.9937], ["Ge", 0.7354, 0.5063, 0.9912], ["O", 0.7512, 0.4335, 0.7723], ["O", 0.6301, 0.0648, 0.6939], ["O", 0.8312, 0.4922, 0.8487], ["O", 0.0308, 0.8635, 0.7197], ["O", 0.9356, 0.4675, 0.4659], ["O", 0.4168, 0.58, 0.8666], ["O", 0.8332, 0.6627, 0.6947], ["O", 0.2604, 0.8883, 0.6867], ["O", 0.996, 0.3042, 0.9603], ["O", 0.6234, 0.2081, 0.542], ["O", 0.5155, 0.5405, 0.4792], ["Al", 0.3422, 0.2251, 0.9292], ["Al", 0.9023, 0.4274, 0.7639], ["O", 0.9358, 0.4407, 0.7119], ["O", 0.3155, 0.5751, 0.528], ["Al", 0.6923, 0.2177, 0.9559], ["Al", 0.4759, 0.0861, 0.8673], ["Al", 0.1946, 0.4211, 0.6216], ["Al", 0.6871, 0.7492, 0.809], ["Al", 0.0141, 0.6329, 0.6192], ["Y", 0.5984, 0.371, 0.7336], ["O", 0.8047, 0.7284, 0.5187], ["Al", 0.8729, 0.875, 0.5985], ["O", 0.4572, 0.9583, 0.8956], ["O", 0.0738, 0.7366, 0.5175], ["Y", 0.121, 0.9236, 0.5484], ["O", 0.8908, 0.5277, 0.6256], ["Al", 0.3892, 0.9349, 0.9411], ["O", 0.1334, 0.6071, 0.4436], ["Al", 0.697, 0.4811, 0.8207], ["Al", 0.8433, 0.5148, 0.6781], ["O", 0.4833, 0.9521, 0.7497], ["O", 0.6377, 0.3568, 0.847], ["Al", 0.5153, 0.6058, 0.7645], ["O", 0.7098, 0.0279, 0.7786], ["O", 0.4213, 0.7206, 0.7698], ["Al", 0.864, 0.3648, 0.9339], ["O", 0.527, 0.5592, 0.6323], ["Al", 0.352, 0.9807, 0.722], ["O", 0.8119, 0.5143, 0.9419], ["O", 0.1783, 0.4345, 0.6735], ["Al", 0.1938, 0.2698, 0.843], ["O", 0.1944, 0.6762, 0.7293], ["O", 0.4932, 0.5351, 0.7182], ["O", 0.4199, 0.0487, 0.8192], ["O", 0.9954, 0.5172, 0.7943], ["O", 0.0282, 0.279, 0.5117], ["O", 0.4362, 0.8302, 0.6239], ["O", 0.587, 0.7647, 0.5178], ["O", 0.3751, 0.3955, 0.4497], ["Al", 0.662, 0.6307, 0.5013], ["O", 0.6938, 0.6511, 0.4499], ["O", 0.8434, 0.8787, 0.6489], ["Y", 0.4513, 0.4018, 0.8477], ["O", 0.405, 0.0458, 0.6729], ["Y", 0.6282, 0.9004, 0.6423], ["O", 0.5375, 0.2967, 0.6664], ["Al", 0.3876, 0.1633, 0.7839], ["Y", 0.7452, 0.9727, 0.848], ["O", 0.6633, 0.6296, 0.8417], ["O", 0.9543, 0.7424, 0.5859], ["O", 0.7726, 0.3335, 0.9811], ["O", 0.3297, 0.6281, 0.6691], ["O", 0.8403, 0.1649, 0.8408], ["Al", 0.1756, 0.2354, 0.5093], ["O", 0.5404, 0.2364, 0.9604], ["O", 0.1718, 0.2762, 0.6055], ["O", 0.8167, 0.8303, 0.8062], ["O", 0.1455, 0.5648, 0.6049], ["O", 0.487, 0.8074, 0.9501], ["O", 0.5716, 0.0758, 0.616], ["Al", 0.486, 0.6325, 0.6762], ["O", 0.1771, 0.1107, 0.5416], ["Al", 0.6481, 0.3655, 0.5476], ["Al", 0.9558, 0.1693, 0.8066], ["O", 0.0194, 0.7067, 0.9555], ["Y", 0.4261, 0.8601, 0.509], ["Al", 0.2435, 0.542, 0.7046], ["O", 0.2154, 0.4538, 0.7494], ["O", 0.7621, 0.2654, 0.9116], ["O", 0.3282, 0.2785, 0.8145], ["O", 0.9774, 0.3807, 0.8938], ["O", 0.367, 0.8049, 0.8399], ["O", 0.4278, 0.928, 0.4507], ["Al", 0.602, 0.4243, 0.6422], ["Y", 0.8178, 0.6468, 0.8915], ["O", 0.6268, 0.1116, 0.8648], ["O", 0.2303, 0.7, 0.901], ["O", 0.3415, 0.3383, 0.9722], ["O", 0.0434, 0.7244, 0.6613], ["Al", 0.2697, 0.7355, 0.7718], ["O", 0.9403, 0.5293, 0.5467], ["O", 0.5249, 0.1992, 0.7586], ["O", 0.0086, 0.609, 0.8812], ["Al", 0.9414, 0.6818, 0.5355], ["O", 0.962, 0.2872, 0.7721], ["Y", 0.9009, 0.1237, 0.5247], ["Al", 0.2204, 0.6894, 0.5152], ["Al", 0.9864, 0.4804, 0.8507], ["O", 0.7679, 0.2044, 0.4797], ["O", 0.6867, 0.3964, 0.5995], ["O", 0.2805, 0.3429, 0.5238], ["Al", 0.0995, 0.3556, 0.9237], ["O", 0.2944, 0.1097, 0.7465], ["Al", 0.7141, 0.8503, 0.5316], ["Al", 0.151, 0.5071, 0.7934], ["O", 0.5812, 0.8571, 0.8221], ["O", 0.2183, 0.6391, 0.8103], ["O", 0.8658, 0.8518, 0.445], ["O", 0.1427, 0.4189, 0.8383], ["O", 0.2331, 0.9964, 0.6071], ["Al", 0.3346, 0.9358, 0.6414], ["O", 0.2102, 0.2721, 0.9004], ["O", 0.7454, 0.9923, 0.5125], ["O", 0.7229, 0.8668, 0.5838], ["Al", 0.4331, 0.8904, 0.7996], ["Y", 0.3508, 0.6356, 0.5996], ["Al", 0.5208, 0.1189, 0.5694], ["Al", 0.5305, 0.1413, 0.6629], ["O", 0.5913, 0.7464, 0.685], ["Al", 0.1456, 0.7863, 0.6959], ["Al", 0.2969, 0.6759, 0.856], ["O", 0.87, 0.8768, 0.9811], ["Al", 0.8164, 0.4718, 0.5777], ["O", 0.3395, 0.4406, 0.6044], ["O", 0.4904, 0.3928, 0.5409], ["O", 0.0106, 0.0092, 0.4851], ["O", 0.4288, 0.2251, 0.8862], ["O", 0.7235, 0.07, 0.963], ["O", 0.6562, 0.6782, 0.7629], ["O", 0.278, 0.7955, 0.551], ["O", 0.5996, 0.1112, 0.4473], ["Al", 0.1086, 0.6381, 0.9207], ["Y", 0.0903, 0.3095, 0.7166], ["O", 0.2727, 0.8889, 0.9715], ["Al", 0.9136, 0.8063, 0.689], ["O", 0.9445, 0.0287, 0.7827], ["O", 0.1607, 0.4896, 0.9457], ["Y", 0.1133, 0.0187, 0.7525], ["O", 0.5372, 0.478, 0.7927], ["O", 0.3852, 0.1886, 0.5816], ["Al", 0.39, 0.4563, 0.5038], ["Al", 0.232, 0.1431, 0.5906], ["O", 0.077, 0.1358, 0.7072], ["Al", 0.9369, 0.4028, 0.5132], ["O", 0.6275, 0.6204, 0.9726], ["O", 0.3414, 0.0866, 0.9523], ["O", 0.2832, 0.7585, 0.4727], ["O", 0.1036, 0.1636, 0.8227], ["Y", 0.5264, 0.7675, 0.8812], ["Al", 0.7198, 0.2353, 0.8624], ["Al", 0.6399, 0.1014, 0.5014], ["O", 0.7948, 0.8588, 0.7239], ["O", 0.2706, 0.8895, 0.7672], ["O", 0.2191, 0.1932, 0.4616], ["O", 0.7036, 0.4519, 0.6818], ["Al", 0.5974, 0.0594, 0.7456], ["O", 0.1224, 0.1228, 0.9813], ["O", 0.7214, 0.815, 0.8867], ["Al", 0.8295, 0.9373, 0.767], ["O", 0.9495, 0.9823, 0.5706], ["Al", 0.3673, 0.3377, 0.568], ["Al", 0.7103, 0.7305, 0.7174], ["O", 0.8269, 0.3375, 0.5452], ["O", 0.6994, 0.5162, 0.5355], ["O", 0.5141, 0.024, 0.5276]]}, "definitions": "The barrier for holes is the channel's valence edge less the insulator's, and that for electrons is the insulator's conduction edge less the channel's. By our own rule, the glass's valence edge passes over one filled level for every 20 anions, which in oxides usually puts it 0.2 to 0.7 eV under the highest, and with nitrogen can put it further. Its conduction edge passes over up to as many empty levels that are spread over fewer than ten atoms.", "run_times": ["r²SCAN and HSE06 on the channel's crystal in our DFT code (8 atoms): 44 s on 16 vCPUs (Intel Xeon).", "melt, quench and vibrations of the glass with PET-MAD, 6 runs (115 atoms): 1,023 to 2,769 s each on 4 vCPUs (AMD EPYC, Intel Xeon).", "r²SCAN relaxation of the glass in our DFT code, 6 runs (115 atoms): 111 to 410 s each on 16 vCPUs (AMD EPYC, Intel Xeon).", "levels of the glass in our DFT code, once with HSE06 and twice with dielectric-dependent PBE0, 6 runs (115 atoms): 162 to 197 s each on 16 vCPUs (AMD EPYC).", "melt and quench of the insulator on the channel with PET-MAD, 10 runs (254 atoms): 640 to 1,597 s each on 16 vCPUs (AMD EPYC, Intel Xeon).", "r²SCAN relaxation of the stack in our DFT code, 10 runs (254 atoms): 214 to 675 s each on 16 vCPUs (AMD EPYC)."]}